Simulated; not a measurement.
{"formula": "Li2Ta2Ir2GaAl", "space_group": "P-4m2", "property": "electric field gradients and quadrupole couplings", "method": {"name": "r²SCAN", "program": "dft", "known_error": "These runs use's own PAW data, which differ from the ground state's."}, "notes": ["The gradients are for atoms at rest. Vzz is the tensor's principal value of largest size. A coupling is the size of eQVzz/h, for the isotope's tabulated quadrupole moment Q (Stone, IAEA, INDC(NDS)-0833, 2021). A site's number counts its element's sites in the structure's order.", "Spin–orbit coupling is left out, which can move the gradients at and beside Ta and Ir. In our tests it moved some heavy elements' by next to nothing, and Bi's in Bi₂Se₃ by over half.", "The remaining notes are on the crystal's structure and ground state.", "In an intermetallic compound, boride, carbide or silicide of a transition metal, the gap in r²SCAN can be too wide as well as too narrow."], "caution": "Some of these results are doubtful; see the notes after them.", "values": {"sites": {"Li": {"Vzz_1e21_V_per_m2": 0.0}, "Ta1": {"Vzz_1e21_V_per_m2": -5.99, "asymmetry": 0.0, "isotope": "181Ta", "quadrupole_coupling_size_MHz": 459, "highest_NQR_line_MHz": 98.4}, "Ta2": {"Vzz_1e21_V_per_m2": 6.04, "asymmetry": 0.0, "isotope": "181Ta", "quadrupole_coupling_size_MHz": 463, "highest_NQR_line_MHz": 99.2}, "Ir": {"Vzz_1e21_V_per_m2": -3.48, "asymmetry": 0.95, "Vzz_axis": "at right angles to c", "isotope": "191Ir", "quadrupole_coupling_size_MHz": 68.6, "highest_NQR_line_MHz": 39.1}, "Ga": {"Vzz_1e21_V_per_m2": 0.2, "asymmetry": 0.0, "isotope": "69Ga", "quadrupole_coupling_size_MHz": 0.842, "highest_NQR_line_MHz": 0.421}, "Al": {"Vzz_1e21_V_per_m2": -0.064, "asymmetry": 0.0, "isotope": "27Al", "quadrupole_coupling_size_MHz": 0.227, "highest_NQR_line_MHz": 0.068}}}, "structure": {"cell": {"a": 4.329, "c": 6.124}, "sites": [["Li", "2g", 0, 0.5, 0.2472], ["Ta", "1a", 0, 0, 0], ["Ta", "1c", 0.5, 0.5, 0.5], ["Ir", "2g", 0, 0.5, 0.7474], ["Ga", "1b", 0.5, 0.5, 0], ["Al", "1d", 0, 0, 0.5]], "relaxed_in": "r²SCAN", "starting_structure": "a calculated one from the Open Quantum Materials Database"}, "ground_state": {"method": "r²SCAN", "program": "dft", "energy_above_hull_meV_per_atom": 0, "magnetic_order": "none"}, "notes_on_the_results": {"notes": ["By Löwdin's projections in the DFT code, Ir's d orbitals hold 7.95 electrons, and dxy + dx²−y² − (dxz + dyz)/2 − dz² is −0.01, with z along the axis of Vzz. These counts move charge from anions to cations, so they compare only between sites with like neighbours, and to about 0.03 electron. A positive imbalance makes Vzz more positive, but uneven p orbitals, which aren't counted, often outweigh it.", "At Li, Vzz is under 0.005 in size, and is counted as zero.", "The gradient at Ir is less sure than the known error says.", "Where the asymmetry is near 1, Vzz's sign and axis say little."]}, "run_times": {"this_property": ["r²SCAN single point with electric field gradients (8 atoms, 360 k-points): 33 s on 4 vCPUs (Intel Xeon).", "r²SCAN single point (8 atoms, 360 k-points): 20 s on 4 vCPUs (Intel Xeon).", "Together these used 3.5 vCPU-minutes."]}}